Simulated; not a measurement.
{"formula": "ScWF6", "space_group": "R-3", "property": "band gap and magnetic moments under pressure", "method": {"name": "r²SCAN+U (U = 3 eV on W), from cells of slightly less and more volume with the shape and atoms relaxed, at 0 K", "program": "dft", "known_error": "In our tests of r²SCAN on nine mostly stiff crystals without moments, the gap's dE/d ln V was on average 1.0 eV from the measured one and its dE/dP 7 meV per GPa, though a soft crystal's error per GPa can be many times that, and those tests say nothing of a magnet's slopes."}, "notes": ["The slopes leave out spin–orbit coupling, which can change them.", "The remaining notes are on the crystal's structure and ground state.", "The gap in r²SCAN+U may be too narrow, but a U on Mo or W can also open a gap in a crystal that is really a metal.", "The magnetic orders were compared without spin–orbit coupling, which is strong on W, and can change which is lowest.", "r²SCAN+U can choose the wrong magnetic order, or give one to a crystal that really has none."], "caution": "Some of these results are doubtful; see the notes after them.", "structure": {"cell": {"a": 5.379, "c": 14.375}, "sites": [["Sc", "3a", 0, 0, 0], ["W", "3b", 0, 0, 0.5], ["F", "18f", 0.0039, 0.3947, 0.7483]], "relaxed_in": "r²SCAN+U (U = 3 eV on W)", "starting_structure": "a calculated one from the Alexandria database"}, "values": {"gap_slope_with_pressure_meV_per_GPa": 20.7, "gap_slope_with_log_volume_eV": -0.17, "least_direct_gap_slope_with_log_volume_eV": 0.12, "log_moment_slope_with_log_volume": -0.01, "hydrostatic_bulk_modulus_GPa": 8.3}, "ground_state": {"method": "r²SCAN+U", "program": "dft", "energy_above_hull_meV_per_atom": 0, "band_gap_eV": 3.85, "band_gap_with_spin_orbit_eV": 3.73, "magnetic_order": "antiferromagnetic"}, "notes_on_the_results": {"notes": ["With 2% less and more volume (steps of 0.02 in ln V), and the shape and atoms relaxed, in the same magnetic order, the pressure changes by +0.20 and −0.13 GPa, which is a bulk modulus of 8.3 GPa. Each 1% of volume changes a by 0.61% and c by −0.23%.", "The r²SCAN+U gap changes by +1 meV when squeezed and by −6 meV when stretched, so dE/d ln V is −0.17 eV and dE/dP is 20.7 meV per GPa. The two sides differ, so that slope is rough.", "The least direct gap changes by −3 meV when squeezed and by +1 meV when stretched, so its dE/d ln V is 0.12 eV and its dE/dP is −13.9 meV per GPa. The two sides differ, so that slope is rough.", "The integral of the spin density's size, which is 0.38 μB per atom, changes by +0.02% when squeezed and by −0.03% when stretched, so d ln m/d ln V is −0.01.", "A slope of under 1 eV in the volume is within the method's error, so even its sign is unsure."]}, "run_times": {"this_property": ["r²SCAN+U relaxation in a fixed cell, 5 runs (16 atoms, 196 k-points, spin-polarised): from 14 s (2 steps) to 38 s (4 steps) on 16 vCPUs (AMD EPYC), summing to 2.2 min.", "r²SCAN+U single point with band energies, 3 runs (16 atoms, 196 k-points, spin-polarised): from 11 s (bands at 27 k-points) to 16 s (bands at 43 k-points) on 16 vCPUs (AMD EPYC), summing to 40 s.", "Together these used 46 vCPU-minutes."]}}